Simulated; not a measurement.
{"property": "core-level binding energies and their shifts (XPS)", "surface": "bare C54-TiSi₂(001)", "species": "CoCp(CO)2 (dicarbonyl(cyclopentadienyl)cobalt), after a reaction on the surface. It is split into C5H5Co (bonded to the surface's Si and Ti), CO (bonded to the surface's Ti) and CO (bonded to the surface's Si and Ti). Within the adsorbate 2 Co–C bonds opened.", "structure_from": "r²SCAN+rVV10 in our DFT code relaxed it, after a search with a learned potential. That search was for the whole adsorbate and met this product on the way, so other products may lie lower, and the barrier to it wasn't calculated. In that functional it lies at -3.56 eV from the clean slab and the free adsorbate.", "series": ["Core levels of the products of the adsorption of compounds of Co on bare C54-TiSi₂(001), changing the ligands", "Core levels of the products of the adsorption of CoCp(CO)2 on bare silicides and aluminides, changing the compound"], "slab": "The slab was cut from the bulk crystal, with 4 atomic layers. The lowest 2 are held at the bulk's places. Here its cell has 32 Ti, 64 Si, Co, 7 C, 5 H and 2 O in all, on 1.57 nm², which makes 0.64 of the added species per nm². This four-layer slab takes a slight (2×1) distortion, which is calculated and not a measured one. The clean face is metastable, as a rearranged form of a slab of 96 atoms lies about 1.1 eV lower in r²SCAN+rVV10.", "definition": "A binding energy is the energy that takes one electron out of that atom's core shell, with the other electrons relaxed and the nuclei held, as in the main line of an X-ray photoelectron spectrum (XPS). It counts from the Fermi level. For a shift from a gas, the clean face's work function is added. A shift is this line less the other, so that a positive one is a higher binding energy. Its initial-state part is the change in the depth of the shell's Kohn–Sham level without a hole, and its final-state part is the rest, which is negative where the hole is better screened. Satellites, multiplets and vibrations are left out.", "method": "Plane-wave PAW DFT in VASP 6.6.1, in r²SCAN, RPBE and PBEsol, all on that one structure, with a cutoff of 450 eV, real-space projectors, Gaussian smearing of 0.15 eV, a Γ-centred 3×3 mesh, and the Coulomb kernel cut off across the vacuum. The PAW files are Ti_sv, Si_GW, Co, C, H and O. Each energy is the difference of two self-consistent total energies, with and without the hole (ΔSCF). The hole is spherical and has no spin, and the rest of the core is frozen. The runs have no spin. The electron goes to the Fermi level. Our own classical correction, for a charge and its mirror image with the calculated dipole, takes out the repulsion of the hole's periodic images. Charges are Bader's, from critic2, and count the hole's own. They're only a rough guide to a shift, since a hole makes its atom's basin swell, and the border between two atoms of one element moves easily. So a species' gain of Bader electrons overstates what the hole draws from the slab, most of all where its atom is bonded to the surface. A bond here is a distance within about 0.4 Å of the sum of two covalent radii.", "scale": "The calculation gives only differences, so each functional is made to match one measured line of each element, which no shift depends on: Co 2p3/2 at 778.06 eV from the Fermi level in CoTe₂ (as given by Shelke et al., 2025); O 1s at 539.9 eV in H2O gas (as given by Ozaki et al., 2016); C 1s at 290.84 eV in CH4 gas (as given by Wang and Chong, 2025); Ti 2p3/2 at 453.8 eV from the Fermi level in titanium (as given by the X-Ray Data Booklet); Si 2p3/2 at 107.1 eV in SiH4 gas (our estimate from the 107.3 eV that Ozaki et al., 2016 give for Si 2p, which we take for the doublet's centre).", "known_errors": "Our lab check was on faces of metals, clean and with atoms or small molecules. r²SCAN missed 19 measured shifts of the substrate's own top atoms by 0.07 eV on average, or 20% of their mean size (RPBE by 0.06 eV and PBEsol by 0.06 eV), and by 0.1 at most, and had the right sign in 15 of the 15 of 0.2 eV or more. It missed 34 binding energies by 0.20 eV on average, or 0.05% (RPBE by 0.26 eV and PBEsol by 0.27 eV), and by 0.7 at most. In a change of those from one species or surface to another it missed by 0.29 eV, or 23% of the changes' mean size. That met our own marks. It had no case like this one, with such a species on this sort of substrate, so these values' errors may be larger. A transition metal's own line in a compound is less sure: r²SCAN missed 6 measured shifts of Ti, Cr, Fe and Co between gases by 0.45 eV on average, or 18% (HSE06 by 0.30 eV). The scale of Co and Ti is set in a metallic crystal, and carries over to other materials less well. On such scales r²SCAN's binding energies of gases were off from measurements by -0.1 to +0.1 eV for Sn, -1.2 to -0.3 eV for Ti, -1.1 to -0.3 eV for Cr, +0.3 to +0.4 eV for Fe and +0.2 to +0.9 eV for Co (at most 0.3%), and no other element was tested. A distance between such a line and another element's has that error too, and shifts between like compounds should be surer. On the molecules by which we chose the PAW files, r²SCAN's shifts differed on average from those of all-electron PySCF, whose whole core relaxes, by 0.04 eV for Co (5%; 2 molecules; 0.17 eV in the final-state part alone), 0.03 eV for O (2%; 8 molecules; 0.05 eV in the final-state part alone), 0.05 eV for C (1%; 10 molecules; 0.03 eV in the final-state part alone), 0.09 eV for Ti (3%; 3 molecules; 0.10 eV in the final-state part alone) and 0.18 eV for Si (7%; 6 molecules; 0.11 eV in the final-state part alone). In tests on Al, Cu or Ru, a line moved by 0.02 eV on average and 0.07 at most with the holes twice as far apart, at the same coverage (6 holes, in PBEsol); by 0.01 eV on average and 0.02 at most with a finer k-mesh (6 holes, in PBEsol); by 0.04 eV on average and 0.14 at most with a cutoff of 600 eV and exact projectors (6 holes, in r²SCAN). At the top of a tall species the holes' distance moved one by 0.11 eV. No thicker slab of a metal was tested. No shift of a surface species from a free molecule was checked against measurements, and such a one also has the error of the face's vacuum level. The lines are for this coverage, and include the field of the species in the other cells. In three PBEsol tests outside metals, a quarter of the coverage moved a line by 0.14 to 0.37 eV, or 14 to 27% of the species' change to the vacuum level. A line also depends on its structure: bonds 0.02 Å shorter moved one molecule's Hf 4f by 0.22 eV.", "not_calculated": "The lines of 2 further sorts of atom in or beside the species.", "substrate": {"about": "Its own lines are of a hole in a supercell of 108 atoms of the bulk crystal, at the slab's calculated lattice. The scales' crystals have lattices of their own, so even a pure metal's line can differ a little from the one that sets its scale.", "binding_energy_eV": {"Ti 2p3/2": {"r²SCAN": 453.35, "RPBE": 453.39, "PBEsol": 453.36}, "Si 2p3/2": {"r²SCAN": 98.97, "RPBE": 99.08, "PBEsol": 99.16}}, "clean_face's_work_function_eV": {"r²SCAN": 3.76, "RPBE": 3.66, "PBEsol": 3.84}, "work_function_with_the_species_in_r²SCAN_eV": 4.06}, "lines": [{"line": "Co 2p3/2", "atom": "Co1", "which_is": "Co in C5H5Co, bonded to 5 C, and to 2 Si and 2 Ti of the surface", "atoms_like_it_with_itself": 1, "bond_lengths_ang": {"C": [2.03, 2.07, 2.08, 2.1, 2.11], "surface Si": [2.15, 2.2], "surface Ti": [2.53, 3.11]}, "height_over_the_clean_face's_outermost_heavy_atom_ang": 1.6, "binding_energy_eV": {"r²SCAN": 778.55, "RPBE": 778.57, "PBEsol": 778.58}, "shifts": [{"from": "free CoCp(CO)2's Co bonded to 7 C", "eV": {"r²SCAN": -4.17, "RPBE": -4.1, "PBEsol": -4.01}, "initial-state_part_in_r²SCAN_eV": -1.07, "final-state_part_in_r²SCAN_eV": -3.1}], "in_r²SCAN": {"bader_charge_without_and_with_the_hole_e": [-0.38, -0.31], "species'_gain_of_bader_electrons_with_the_hole": 0.92, "correction_for_the_hole's_images_already_included_eV": 0.0}}, {"line": "O 1s", "atom": "O2", "which_is": "O in CO, bonded to C, and to Ti of the surface", "atoms_like_it_with_itself": 1, "bond_lengths_ang": {"C": [1.3], "surface Ti": [2.01]}, "height_over_the_clean_face's_outermost_heavy_atom_ang": 1.9, "binding_energy_eV": {"r²SCAN": 530.57, "RPBE": 530.59, "PBEsol": 530.76}, "shifts": [{"from": "free CoCp(CO)2's O bonded to C", "eV": {"r²SCAN": -4.7, "RPBE": -4.61, "PBEsol": -4.49}, "initial-state_part_in_r²SCAN_eV": -1.53, "final-state_part_in_r²SCAN_eV": -3.17}], "in_r²SCAN": {"bader_charge_without_and_with_the_hole_e": [-1.17, -0.76], "species'_gain_of_bader_electrons_with_the_hole": 0.87, "correction_for_the_hole's_images_already_included_eV": 0.0}}, {"line": "C 1s", "atom": "C3", "which_is": "C in CO, bonded to O, and to 2 Si and Ti of the surface", "atoms_like_it_with_itself": 1, "bond_lengths_ang": {"O": [1.3], "surface Si": [1.89, 1.93], "surface Ti": [2.12]}, "height_over_the_clean_face's_outermost_heavy_atom_ang": 1.2, "binding_energy_eV": {"r²SCAN": 283.8, "RPBE": 283.84, "PBEsol": 284.04}, "shifts": [{"from": "free CoCp(CO)2's C bonded to O and Co", "eV": {"r²SCAN": -5.27, "RPBE": -5.05, "PBEsol": -4.98}, "initial-state_part_in_r²SCAN_eV": -1.54, "final-state_part_in_r²SCAN_eV": -3.73}], "in_r²SCAN": {"bader_charge_without_and_with_the_hole_e": [-0.7, -1.1], "species'_gain_of_bader_electrons_with_the_hole": 0.97, "correction_for_the_hole's_images_already_included_eV": 0.0}}, {"line": "C 1s", "atom": "C4", "which_is": "C in CO, bonded to O, and to Ti of the surface", "atoms_like_it_with_itself": 1, "bond_lengths_ang": {"O": [1.15], "surface Ti": [2.09]}, "height_over_the_clean_face's_outermost_heavy_atom_ang": 2.0, "binding_energy_eV": {"r²SCAN": 285.37, "RPBE": 285.22, "PBEsol": 285.46}, "shifts": [{"from": "free CoCp(CO)2's C bonded to O and Co", "eV": {"r²SCAN": -3.69, "RPBE": -3.66, "PBEsol": -3.57}, "initial-state_part_in_r²SCAN_eV": -0.36, "final-state_part_in_r²SCAN_eV": -3.33}], "in_r²SCAN": {"bader_charge_without_and_with_the_hole_e": [0.77, 0.11], "species'_gain_of_bader_electrons_with_the_hole": 1.08, "correction_for_the_hole's_images_already_included_eV": 0.0}}, {"line": "O 1s", "atom": "O5", "which_is": "O in CO, bonded to C", "atoms_like_it_with_itself": 1, "bond_lengths_ang": {"C": [1.15]}, "height_over_the_clean_face's_outermost_heavy_atom_ang": 3.1, "binding_energy_eV": {"r²SCAN": 532.21, "RPBE": 532.13, "PBEsol": 532.23}, "shifts": [{"from": "free CoCp(CO)2's O bonded to C", "eV": {"r²SCAN": -3.06, "RPBE": -3.08, "PBEsol": -3.01}, "initial-state_part_in_r²SCAN_eV": -0.08, "final-state_part_in_r²SCAN_eV": -2.98}], "in_r²SCAN": {"bader_charge_without_and_with_the_hole_e": [-1.17, -0.75], "species'_gain_of_bader_electrons_with_the_hole": 1.01, "correction_for_the_hole's_images_already_included_eV": 0.0}}, {"line": "C 1s", "atom": "C6", "which_is": "C in C5H5Co, bonded to H, 2 C and Co", "atoms_like_it_with_itself": 5, "bond_lengths_ang": {"H": [1.08], "C": [1.42, 1.43], "Co": [2.08]}, "height_over_the_clean_face's_outermost_heavy_atom_ang": 3.1, "binding_energy_eV": {"r²SCAN": 284.45, "RPBE": 284.43, "PBEsol": 284.52}, "shifts": [{"from": "free CoCp(CO)2's C bonded to H, 2 C and Co", "eV": {"r²SCAN": -2.69, "RPBE": -2.71, "PBEsol": -2.65}, "initial-state_part_in_r²SCAN_eV": -0.42, "final-state_part_in_r²SCAN_eV": -2.27}], "in_r²SCAN": {"bader_charge_without_and_with_the_hole_e": [-0.08, -1.23], "species'_gain_of_bader_electrons_with_the_hole": 0.82, "range_of_the_like_atoms'_initial-state_shifts_from_this_one_eV": [-0.16, 0.21], "correction_for_the_hole's_images_already_included_eV": -0.02}}, {"line": "Ti 2p3/2", "atom": "Ti7", "which_is": "surface Ti bonded to 8 Si, and to C and Co of the species", "atoms_like_it_with_itself": 1, "bond_lengths_ang": {"Si": "2.56 to 2.83", "species C": [2.09], "species Co": [3.11]}, "height_over_the_clean_face's_outermost_heavy_atom_ang": 0.0, "binding_energy_eV": {"r²SCAN": 453.63, "RPBE": 453.66, "PBEsol": 453.64}, "shifts": [{"from": "the substrate's own line", "eV": {"r²SCAN": 0.27, "RPBE": 0.27, "PBEsol": 0.28}, "initial-state_part_in_r²SCAN_eV": 0.45, "final-state_part_in_r²SCAN_eV": -0.18}], "in_r²SCAN": {"bader_charge_without_and_with_the_hole_e": [1.32, 0.92], "correction_for_the_hole's_images_already_included_eV": 0.0}}, {"line": "Si 2p3/2", "atom": "Si8", "which_is": "surface Si bonded to 3 Ti, and to C and Co of the species", "atoms_like_it_with_itself": 1, "bond_lengths_ang": {"Ti": [2.65, 2.82, 2.83], "species C": [1.93], "species Co": [2.2]}, "height_over_the_clean_face's_outermost_heavy_atom_ang": 0.2, "binding_energy_eV": {"r²SCAN": 99.17, "RPBE": 99.28, "PBEsol": 99.37}, "shifts": [{"from": "the substrate's own line", "eV": {"r²SCAN": 0.2, "RPBE": 0.2, "PBEsol": 0.21}, "initial-state_part_in_r²SCAN_eV": 0.08, "final-state_part_in_r²SCAN_eV": 0.12}], "in_r²SCAN": {"bader_charge_without_and_with_the_hole_e": [0.49, -0.28], "correction_for_the_hole's_images_already_included_eV": 0.0}}, {"line": "Ti 2p3/2", "atom": "Ti9", "which_is": "surface Ti bonded to 6 Si, and to O and C of the species", "atoms_like_it_with_itself": 1, "bond_lengths_ang": {"Si": [2.6, 2.6, 2.71, 2.74, 2.76, 2.99], "species O": [2.01], "species C": [2.12]}, "height_over_the_clean_face's_outermost_heavy_atom_ang": 0.0, "binding_energy_eV": {"r²SCAN": 454.01, "RPBE": 454.0, "PBEsol": 453.97}, "shifts": [{"from": "the substrate's own line", "eV": {"r²SCAN": 0.66, "RPBE": 0.61, "PBEsol": 0.61}, "initial-state_part_in_r²SCAN_eV": 0.9, "final-state_part_in_r²SCAN_eV": -0.24}], "in_r²SCAN": {"bader_charge_without_and_with_the_hole_e": [1.41, 1.0], "correction_for_the_hole's_images_already_included_eV": 0.0}}, {"line": "Ti 2p3/2", "atom": "Ti10", "which_is": "surface Ti bonded to 8 Si, and to Co of the species", "atoms_like_it_with_itself": 1, "bond_lengths_ang": {"Si": "2.54 to 2.86", "species Co": [2.53]}, "height_over_the_clean_face's_outermost_heavy_atom_ang": 0.0, "binding_energy_eV": {"r²SCAN": 453.99, "RPBE": 453.98, "PBEsol": 453.96}, "shifts": [{"from": "the substrate's own line", "eV": {"r²SCAN": 0.64, "RPBE": 0.59, "PBEsol": 0.6}, "initial-state_part_in_r²SCAN_eV": 0.96, "final-state_part_in_r²SCAN_eV": -0.32}], "in_r²SCAN": {"bader_charge_without_and_with_the_hole_e": [1.31, 0.91], "correction_for_the_hole's_images_already_included_eV": 0.0}}], "agreement_of_the_functionals": {"shifts_whose_sign_they_agree_on": 10, "shifts_whose_sign_they_disagree_on": 0, "their_mean_span": "0.10 eV, or 4% of the shifts' mean size"}, "clean_face's_top_atoms'_binding_energies_in_r²SCAN_eV": ["Si bonded to 2 Si and 4 Ti, 0.1 Å deep: 99.04", "Ti bonded to 8 Si, 0.1 Å deep: 453.74", "Ti bonded to 10 Si, 2.2 Å deep: 453.35", "Ti bonded to 10 Si, 2.1 Å deep: 453.68", "Si bonded to 2 Si and 5 Ti, 2.2 Å deep: 99.11"], "structure": {"about": "In Å, with z along the outward normal. The atoms with lines are numbered, and the rest of the species and the slab's nearest atoms follow.", "cell_ang": [[12.547, 0.0, 0.0], [-1.763, 12.492, 0.0], [0.0, 0.0, 21.0]], "atoms": ["Co1 0.00 0.00 0.00", "O2 1.98 3.65 0.34", "C3 0.99 3.17 -0.36", "C4 -2.29 2.27 0.44", "O5 -2.50 2.58 1.52", "C6 1.36 0.25 1.55", "Ti7 -1.97 1.81 -1.58", "Si8 0.83 1.52 -1.35", "Ti9 2.74 3.49 -1.51", "Ti10 1.61 -1.18 -1.55", "C -0.86 -0.25 1.90", "C -0.21 -1.44 1.47", "C 1.17 -1.13 1.22", "C 0.11 0.79 1.95", "H -1.91 -0.15 2.14", "H -0.67 -2.41 1.34", "H 1.95 -1.85 0.97", "H 2.29 0.80 1.47", "H -0.06 1.82 2.22", "Si -0.29 4.03 -1.46", "Si -1.22 -0.79 -1.58", "Si 1.20 0.11 -3.71", "Si -1.42 0.53 -3.72", "Si -2.41 3.21 -3.71", "Si 2.08 4.80 -3.66", "Si 3.04 2.15 -3.72", "Si 2.14 -2.53 -3.72", "Ti 0.29 2.67 -3.67", "Si 3.43 0.87 -1.63", "Si -4.58 2.58 -1.65", "Si 4.25 5.76 -1.63", "Si 5.39 2.75 -1.69", "Si 2.51 -3.83 -1.59", "Si -3.70 -0.41 -1.64", "Si -2.80 4.50 -1.57", "Si 4.38 -1.71 -1.63", "Si -0.09 -3.47 -1.69", "Si 1.62 6.26 -1.52", "Ti 4.81 4.25 -3.70", "Ti -4.16 1.09 -3.71", "Ti -0.58 -2.05 -3.73", "Ti 3.91 -0.44 -3.77"]}, "run_times": ["the ground state of a slab in VASP, in PBEsol and then RPBE and then r²SCAN (111 atoms): 2,449 s on 16 vCPUs (AMD EPYC).", "a core hole of a slab in VASP, in PBEsol and then RPBE and then r²SCAN, 10 runs (111 atoms): 2,386 to 5,763 s each on 16 vCPUs (AMD EPYC, Intel Xeon)."]}